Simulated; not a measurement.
{"formula": "PrZnPO", "space_group": "R-3m", "property": "band gap under pressure", "method": {"name": "r²SCAN, from cells of slightly less and more volume with the shape and atoms relaxed, at 0 K", "program": "our DFT code", "known_error": "In our tests of r²SCAN on nine mostly stiff crystals without moments, the gap's dE/d ln V was on average 1.0 eV from the measured one and its dE/dP 7 meV per GPa, though a soft crystal's error per GPa can be many times that; none of those tests used our PAW files with 4f in the core."}, "notes": ["With 4f held in the core, the band edges are those of the other electrons, and the real crystal may have a 4f level between them.", "The remaining notes are on the crystal's structure and ground state.", "Pr is calculated as trivalent, with its 4f electrons held in the core, so their moment and levels are left out. Its PAW file is pslibrary's, regenerated with an added f projector that was set by agreement with VASP.", "Pr's filled 4f level can really lie above the anions' bands, and narrow the gap greatly.", "The gap in r²SCAN is typically 20 to 30% too narrow, by our tests."], "caution": "The crystal's structure or ground state is in some doubt; see the notes after the results.", "values": {"gap_slope_with_pressure_meV_per_GPa": 19.2, "gap_slope_with_log_volume_eV": -1.97, "least_direct_gap_slope_with_log_volume_eV": -1.97, "hydrostatic_bulk_modulus_GPa": 103}, "structure": {"cell": {"a": 4.004, "c": 31.35}, "sites": [["Pr", "6c", 0, 0, 0.1182], ["Zn", "6c", 0, 0, 0.304], ["P", "6c", 0, 0, 0.3847], ["O", "6c", 0, 0, 0.195]], "relaxed_in": "r²SCAN", "starting_structure": "a calculated one from the Materials Project"}, "ground_state": {"method": "r²SCAN", "program": "our DFT code", "energy_above_hull_meV_per_atom": 0, "band_gap_eV": 1.49, "magnetic_order_without_4f_moments": "none"}, "notes_on_the_results": {"notes": ["With 2% less and more volume (steps of 0.02 in ln V), and the shape and atoms relaxed, the pressure changes by +2.14 and −1.96 GPa, which is a bulk modulus of 103 GPa. Each 1% of volume changes a by 0.31% and c by 0.38%.", "The r²SCAN gap changes by +39 meV when squeezed and by −40 meV when stretched, so dE/d ln V is −1.97 eV and dE/dP is 19.2 meV per GPa.", "The gap stays direct, so the least direct gap has nearly the same slope.", "The remaining notes are on the crystal's structure and ground state.", "Learned potentials relaxed some other structures of this formula and put them higher, and DFT didn't calculate them, so one may still be lower."]}, "run_times": {"this_property": ["Our DFT code, r²SCAN relaxation in a fixed cell, 5 runs (8 atoms, 338 k-points): from 9 s (2 steps) to 14 s (4 steps) on 16 vCPUs (AMD EPYC), summing to 55 s.", "Our DFT code, r²SCAN single point with band energies, 3 runs (8 atoms, 100 k-points): from 13 s (bands at 20 k-points) to 16 s (bands at 41 k-points) on 4 vCPUs (AMD EPYC), summing to 44 s.", "Together these used 18 vCPU-minutes."]}}